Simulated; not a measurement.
{"formula": "Zr5FeSb3", "space_group": "P6_3/mcm", "property": "altermagnetism and spin splitting", "method": {"name": "r²SCAN", "program": "dft", "known_error": "Its classing of a given order agreed with a second analysis for all 137 antiferromagnets in our tests, so it is as sure as the calculated order and structure."}, "notes": ["In the calculated order, spins are opposed in half of the Fe–Fe pairs at 2.90 Å. The real crystal's pattern can be another.", "The values leave out spin–orbit coupling.", "The remaining notes are on the crystal's structure and ground state.", "r²SCAN puts the magnetic metals Cr, Fe and Co too low in energy beside many of their compounds, so one that has been made can seem unstable, most of all where that element is among its competing phases.", "A non-collinear magnetic order, of which none was calculated, may be lower.", "r²SCAN can give a metal moments that are too large, or that the real one lacks, and can choose the wrong order."], "caution": "The crystal's structure or ground state is in some doubt; see the notes after the results.", "values": {"is_altermagnet": false, "largest_spin_moment_within_a_sphere_μB": 2.42, "best_other_order_less_best_altermagnet_meV_per_magnetic_atom": -36}, "structure": {"cell": {"a": 8.648, "c": 5.8}, "sites": [["Zr", "4d", "1/3", "2/3", 0], ["Zr", "6g", 0.2626, 0, 0.25], ["Fe", "2b", 0, 0, 0], ["Sb", "6g", 0.615, 0, 0.25]], "relaxed_in": "r²SCAN", "starting_structure": "a calculated one from the Materials Project"}, "ground_state": {"method": "r²SCAN", "program": "dft", "energy_above_hull_meV_per_atom": 19, "magnetic_order": "antiferromagnetic"}, "notes_on_the_results": {"notes": ["It isn't an altermagnet, since a translation takes one spin's atoms to the other's, which makes the two spins' bands the same at every k-point. Of the orders that were searched, the best altermagnet lies 36 meV per Fe higher. That compares the best order of each sort on the structure and k-points of the search's rougher runs, and so leaves out what each gains by relaxing.", "The remaining notes are on the crystal's structure and ground state.", "In its magnetic order, a distortion shifts atoms by up to 0.08 Å, which is averaged out in the structure that is given."]}}